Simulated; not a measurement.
{"formula": "SrHfO3", "space_group": "Cmcm", "property": "effective masses", "method": {"name": "r²SCAN without spin–orbit coupling or phonons, as the bare bands' conductivity masses, averaged over each edge's carriers at 300 K", "program": "The DFT code and BoltzTraP2 26.3.1", "known_error": "In our tests against HSE06 with spin–orbit coupling, r²SCAN's mean masses were 8% off for the electrons of 12 semiconductors and 13% off for the holes of nine, which were mostly too light."}, "notes": ["A carrier's mass is the harmonic mean over directions.", "The distance to the next band is the least at one k-point, among the states within 0.1 eV of the edge.", "Coordinates of k are in the reciprocal axes of the conventional cell.", "The remaining notes are on the crystal's structure and ground state.", "The gap in r²SCAN is typically 20 to 30% too narrow, by our tests."], "values": {"electron_mass_mₑ": 0.6, "electron_masses_by_direction_mₑ": {"along c": 0.43, "along b": 0.43, "along a": 2.6}, "electron_density_of_states_mass_mₑ": 0.77, "effective_density_of_conduction_states_at_300_K_per_cm3": 1.7e+19, "conduction_bottom_at": "Γ", "distance_to_the_next_conduction_band_eV": 0.11, "hole_mass_mₑ": 2.5, "hole_masses_by_direction_mₑ": {"along b": 1.7, "along c": 1.9, "along a": 14}, "hole_density_of_states_mass_mₑ": 4.8, "effective_density_of_valence_states_at_300_K_per_cm3": 2.6e+20, "valence_top_at": "near k = (0.33, 0, 0)", "distance_to_the_next_valence_band_eV": 0.01}, "structure": {"cell": {"a": 8.131, "b": 8.225, "c": 8.182}, "sites": [["Sr", "4c", 0, 0.0065, 0.25], ["Sr", "4c", 0, 0.5101, 0.25], ["Hf", "8d", 0.25, 0.25, 0], ["O", "8e", 0.2143, 0, 0], ["O", "8f", 0, 0.2833, 0.0434], ["O", "8g", 0.2053, 0.746, 0.25]], "relaxed_in": "r²SCAN", "starting_structure": "a calculated one from the Materials Project"}, "ground_state": {"method": "r²SCAN", "program": "dft", "energy_above_hull_meV_per_atom": 0, "magnetic_order": "none"}, "run_times": {"this_property": ["r²SCAN single point with band energies, 6 runs (20 atoms, 32 k-points): from 10 s (bands at 42 k-points) to 31 s (bands at 320 k-points) on 16 vCPUs (AMD EPYC), summing to 2.1 min.", "r²SCAN single point with band energies (20 atoms, 32 k-points, bands at 1 k-point): 8 s on 4 vCPUs (AMD EPYC).", "BoltzTraP2, band interpolation and Boltzmann transport (20 atoms, 12 bands, 594 irreducible k-points): 19 s on 4 vCPUs (AMD EPYC).", "Together these used 35 vCPU-minutes."]}}